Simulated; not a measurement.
{"formula": "Ca3Si2O7", "space_group": "Ima2", "property": "electronic permittivity and Born charges", "method": {"name": "HSE06 perturbation theory, with the ions held, on the structure from r²SCAN", "program": "dft", "known_error": "In our tests of HSE06 on 19 crystals without moments, the electronic permittivity was typically 2% from the measured one, and at worst 35% too low."}, "notes": ["The indices and the reflectance, at normal incidence, hold well below the gap and above the vibrations, and the polarisability is by Clausius and Mossotti's relation. A single permittivity is a mean over directions, and the single index and the reflectance follow from the mean electronic permittivity. The principal indices are listed lowest first, and the birefringence is their spread.", "Tensors have x along a and y in the plane of a and b, and a Born tensor is that of the atom at its site's listed position, with a row for each direction of the field. An element's sites are numbered in the structure's order.", "The structure's stability wasn't tested in HSE06.", "The remaining notes are on the crystal's structure and ground state.", "The gap in r²SCAN is typically 20 to 30% too narrow, by our tests."], "structure": {"cell": {"a": 21.97, "b": 5.084, "c": 11.436}, "sites": [["Ca", "4a", 0, 0, 0], ["Ca", "4b", 0.25, 0.0011, 0.2984], ["Ca", "8c", 0.1043, 0.5031, 0.23], ["Ca", "8c", 0.1682, 0.5032, 0.5231], ["Si", "4a", 0, 0, 0.2527], ["Si", "4b", 0.25, 0.5728, 0.1092], ["Si", "8c", 0.1004, 0.0588, 0.4204], ["O", "4b", 0.25, 0.2473, 0.6095], ["O", "4b", 0.25, 0.7078, 0.9779], ["O", "8c", 0.041, 0.1878, 0.3429], ["O", "8c", 0.0419, 0.6788, 0.6716], ["O", "8c", 0.0917, 0.1931, 0.5476], ["O", "8c", 0.0962, 0.7426, 0.4156], ["O", "8c", 0.1589, 0.1983, 0.3584], ["O", "8c", 0.1912, 0.7032, 0.176]], "relaxed_in": "r²SCAN", "starting_structure": "a measured one from the Crystallography Open Database"}, "values": {"electronic_permittivity": 2.71, "refractive_index": 1.65, "principal_refractive_indices": [1.644, 1.646, 1.648], "birefringence": 0.004, "reflectance_below_the_gap": 0.06, "electronic_polarisability_Å3_per_formula_unit": 13.8, "electronic_permittivity_tensor": [[2.71, 0, 0], [0, 2.71, 0], [0, 0, 2.7]], "born_charges_e": [{"site": "Ca1", "mean": 2.4, "tensor": [[2.44, 0.08, 0], [0.05, 2.24, 0], [0, 0, 2.51]]}, {"site": "Ca2", "mean": 2.36, "tensor": [[2.41, 0, 0], [0, 2.05, -0.01], [0, 0.07, 2.62]]}, {"site": "Ca3", "mean": 2.37, "tensor": [[2.27, -0.03, -0.03], [-0.05, 2.38, -0.07], [-0.08, -0.04, 2.46]]}, {"site": "Ca4", "mean": 2.32, "tensor": [[2.4, 0.21, 0.3], [0.13, 2.52, 0.05], [0.3, 0.14, 2.05]]}, {"site": "Si1", "mean": 3.03, "tensor": [[3.21, 0.12, 0], [-0.04, 2.67, 0], [0, 0, 3.22]]}, {"site": "Si2", "mean": 2.85, "tensor": [[2.81, 0, 0], [0, 3.11, 0.01], [0, 0.01, 2.63]]}, {"site": "Si3", "mean": 2.9, "tensor": [[2.83, 0.08, 0.17], [0.2, 3.02, 0.1], [0.11, 0.01, 2.85]]}, {"site": "O1", "mean": -1.86, "tensor": [[-1.6, 0, 0], [0, -2.51, 0.01], [0, 0, -1.48]]}, {"site": "O2", "mean": -1.89, "tensor": [[-1.71, 0, 0], [0, -1.73, 0.02], [0, 0.1, -2.23]]}, {"site": "O3", "mean": -1.86, "tensor": [[-2.09, -0.1, -0.66], [-0.12, -1.62, -0.2], [-0.56, -0.14, -1.87]]}, {"site": "O4", "mean": -1.8, "tensor": [[-1.8, -0.51, 0.03], [-0.5, -1.72, 0.03], [0.07, 0.06, -1.87]]}, {"site": "O5", "mean": -1.84, "tensor": [[-1.58, 0, 0.02], [0, -1.73, -0.1], [0.07, -0.19, -2.2]]}, {"site": "O6", "mean": -1.83, "tensor": [[-1.54, 0.06, -0.12], [0.01, -2.36, 0.02], [-0.09, 0.03, -1.58]]}, {"site": "O7", "mean": -1.84, "tensor": [[-2.06, -0.11, 0.25], [-0.06, -1.72, 0.08], [0.24, 0.1, -1.74]]}, {"site": "O8", "mean": -1.88, "tensor": [[-2.2, 0.07, 0.26], [0.05, -1.7, -0.05], [0.29, -0.09, -1.73]]}]}, "measured": ["Measured: refractive index 1.65 (kilchoanite, at 589 nm, greatest principal value).", "Measured on Ca3Si2O7 (rankinite, P21/c): size of the birefringence 0.009 (single crystal, at 589 nm)."], "ground_state": {"method": "r²SCAN", "program": "dft", "energy_above_hull_meV_per_atom": 1, "magnetic_order": "none"}, "run_times": {"this_property": ["HSE06 single point (48 atoms, 9 k-points): 52 s on 16 vCPUs (AMD EPYC).", "HSE06 DFPT permittivity and Born charges with their ground state (48 atoms, 9 k-points): 13 min on 32 vCPUs (AMD EPYC).", "Together these used 7.0 vCPU-hours."]}}